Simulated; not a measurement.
{"material": "A free film of polar orthorhombic (Pca2₁) ZrO2 with (001) faces, 6 layers of cations thick, at +1.5% biaxial strain, bare", "series": ["A free film of polar orthorhombic (Pca2₁) ZrO2 with (001) faces, 6 layers of cations thick, bare. What changes is the strain.", "A free film of a compound in the phase polar orthorhombic (Pca2₁) with (001) faces, 6 layers of cations thick, at +1.5% biaxial strain, bare. What changes is the compound.", "A free film of ZrO2 with faces that come from the fluorite cube's {100}, 6 layers of cations thick, at +1.5% biaxial strain, bare. What changes is the phase and its face.", "A free film of polar orthorhombic (Pca2₁) ZrO2 with (001) faces, 6 layers of cations thick, at +1.5% biaxial strain. What changes is what cancels the polarisation's bound charge."], "method": "Plane-wave PAW DFT in VASP 6.6.1, with static nuclei and a 600 eV cutoff, on a neutral periodic film of Zr12O24 with 14 Å of vacuum and a dipole correction. It was cut from the crystal's r²SCAN+rVV10 structure (indexed on a cell of 5.273, 5.062 and 5.085 Å at 90.0°, 90.0° and 90.0°), with a face of 5.138 × 5.352 Å at 90.0°. Energies are on a 2×2 k-mesh that is shifted off Γ. Levels are on a 2×2 one with Γ, which can miss a band's edge, and so are HSE06's energies, as differences from r²SCAN+rVV10's. One-shot HSE06 is HSE06's energy and levels on r²SCAN+rVV10's orbitals, without self-consistency. There is no vibrational energy, substrate or electrode. The learned potential PET-MAD, with an electrostatic term of ours, relaxed 365 arrangements of a face on 1 cut between the layers of cations, with the inside held, and then 38 whole films. It also relaxed 10 starts made from the forms that like films take at another thickness or strain, in a smaller cell or in a like compound. This film comes from such a start. With steps from PET-MAD, r²SCAN+rVV10 relaxed 7 structures, and this is the lowest. The others ended +0.16, +0.17, +0.17, +0.17, +0.17 and +0.48 eV from it. One that only DFT keeps may have little or no barrier against leaving its phase. No larger cell was searched, and no other phase unless this film or a like one fell into it. Every atom was free, with no symmetry. The other functionals' values are single points on that structure and on its crystal's. By our own marks, a film keeps its phase if at most a twentieth of its middle layers' bonds break, as few are new, and as vectors they lie within 0.35 Å of the crystal's on average. A bond that moves by over 1.2 Å counts as broken.", "known_errors": ["r²SCAN+rVV10's bare surface energies, as means over Wulff shapes, against 17 measured on oxides, nearly all by calorimetry on powders: 28% off on average (our mark is 25%), and 7 are too large in size; the changes between them are 79% off (mark 50%), and 37 of 49 go the right way. This missed our marks. The measurements disagree too: monoclinic ZrO2 has 3.45 J/m² by its heat of solution (Radha et al., 2009), and 1.93 by that of adsorbing water (Drazin and Castro, 2015).", "r²SCAN+rVV10's shifts of the outer atoms, against 18 from diffraction on TiO2, Al2O3, MgO and ZnO: 64% off on average (our mark is 40%), and 12 are too large in size; 16 of 18 have the right sign. This missed our marks.", "The crystals' ionisation energies in HSE06, one-shot or self-consistent, against 9 from photoemission on oxides and GaN: 7% off on average (our mark is 10%), and 3 are too large in size; the changes between them are 71% off (mark 50%), and 24 of 27 go the right way. This missed our marks.", "A search with twice the effort, from another seed, found a lower form, by over 0.02 J/m², in 0 of 40 bare films that keep their phase. The largest gain was 0.00 J/m², or 0% of their mean surface energy.", "The records give the forms so found, but a film with no such start may have missed as much.", "In PBEsol, Quantum ESPRESSO's energies for each area differ from VASP's by 1.1% on average, in 82 of our bare films.", "On average over the 319 of our bare ZrO2 films that had both, one-shot HSE06 differs from self-consistent HSE06 by 0.2% in the energy for each area, +0.05 eV (+0.6%) in the ionisation energy and +0.12 eV (+2.4%) in the gap."], "doubts": ["Some of these results are doubtful; see the notes after them."], "thickness_at_the_crystal's_density_nm": 1.51, "r²SCAN+rVV10_phase": "Of the 42 bonds that its middle has as cut, it has broken 6, and it has made 3 new. As vectors they lie 0.58 Å from the crystal's. The coordination there is 6.6. So it has left its phase, as it was cut. Of the compound's crystals that we calculated, each turned and strained to fit, the nearest to its middle is monoclinic (P2₁/c), with the atoms a root-mean-square 0.07 Å off, and the next is non-polar orthorhombic (Pbcn), at 0.37 Å.", "energies": {"about": "The film's energy over that of its crystal under the same strain, for the area of its two faces, so it's their mean.", "excess_energy_J_per_m2": {"r²SCAN+rVV10": 1.735, "r²SCAN": 1.454, "PBEsol": 1.377, "LDA": 1.67, "one-shot HSE06": 1.295, "HSE06": 1.294, "spread_as_percent_of_the_main_value": 25}, "the_compound's_usual_phase": "monoclinic (P2₁/c)", "the_film's_energy_over_that_phase's_crystal_meV_per_cation": {"r²SCAN+rVV10": 551.5, "r²SCAN": 479.6, "PBEsol": 472.5, "LDA": 564.9, "one-shot HSE06": 457.0, "HSE06": 456.7}, "its_own_crystal's_part_of_that_meV_per_cation": {"r²SCAN+rVV10": 55.2, "r²SCAN": 63.7, "PBEsol": 78.6, "LDA": 87.1, "one-shot HSE06": 86.5, "HSE06": 86.6}}, "r²SCAN+rVV10_stress": {"about": "The film's stress beyond its crystal's, as the mean of its two faces. It's positive where a face would shrink, and x is along the cell's first axis.", "excess_stress_N_per_m": {"xx": -0.29, "yy": 3.51, "xy": -5.15}, "the_crystal's_own_GPa": {"xx": 6.47, "yy": 6.05, "xy": -0.02}}, "r²SCAN+rVV10_polarisation": {"the_crystal's_bound_charge_by_formal_charges": "0.86 e on each face of the cell (50 μC/cm²), positive on the bottom"}, "levels_eV": {"the_top's_vacuum_over_the_bottom's": {"r²SCAN+rVV10": 0.0, "r²SCAN": 0.0, "PBEsol": 0.0, "LDA": 0.0, "HSE06": 0.0}, "about_the_edges": "Against the vacuum beside each face. The film's own edges are its last filled and first empty levels, wherever in the film they lie.", "the_film's_own_edges": {"r²SCAN+rVV10": {"top": {"ionisation_energy": 7.21, "electron_affinity": 3.3}, "bottom": {"ionisation_energy": 7.21, "electron_affinity": 3.3}, "gap": 3.91}, "one-shot HSE06": {"top": {"ionisation_energy": 7.97, "electron_affinity": 2.85}, "bottom": {"ionisation_energy": 7.97, "electron_affinity": 2.85}, "gap": 5.11}, "HSE06": {"top": {"ionisation_energy": 7.91, "electron_affinity": 2.92}, "bottom": {"ionisation_energy": 7.91, "electron_affinity": 2.92}, "gap": 4.99}}}, "r²SCAN+rVV10_structure": {"about": "Coordinations are Hoppe's effective ones, with their weighted bond lengths. An anion's charge is Bader's, with its hydrogens'. A face's anions are those down to 1.2 Å under its outer layer of cations.", "space_group_within_0.05_A": "P-1", "its_cut_leaves_two_like_faces": false, "the_crystal": {"coordination": 6.7, "bond_A": 2.157, "bader_charge_e": 2.68, "anions": ["4 O on 3 cations at 2.13 Å, -1.33 e", "4 O on 4 cations at 2.21 Å, -1.35 e"]}, "layers_of_cations_from_the_top": {"coordination": [4.9, 6.3, 6.6, 6.6, 6.3, 4.9], "bond_A": [2.073, 2.139, 2.148, 2.148, 2.139, 2.073], "bader_charge_e": [2.6, 2.67, 2.67, 2.67, 2.67, 2.6]}, "spacings_between_them_A": [2.628, 2.612, 2.605, 2.612, 2.628], "their_changes_from_the_crystal's_percent": [4.3, 3.6, 3.4, 3.6, 4.3], "each_face's_anions_and_any_foreign_ones_inside": {"top": ["2 O on 2 cations at 2.05 Å, -1.28 e", "1 O on 3 cations at 2.06 Å, -1.29 e", "1 O on 4 cations at 2.27 Å, -1.38 e"], "bottom": ["2 O on 2 cations at 2.05 Å, -1.28 e", "1 O on 3 cations at 2.06 Å, -1.29 e", "1 O on 4 cations at 2.27 Å, -1.38 e"]}, "cell_A": [[5.138, 0.0, 0.0], [0.0, 5.352, 0.0], [0.0, 0.0, 29.1]], "fractional_positions": {"O": "0.2842 0.3003 0.7599; 0.8362 0.8154 0.7465; 0.7649 0.3117 0.7047; 0.3694 0.7572 0.6901; 0.3065 0.2345 0.6718; 0.9256 0.6695 0.6524; 0.8266 0.1710 0.6164; 0.4601 0.7457 0.5960; 0.3761 0.2624 0.5839; 0.0119 0.8350 0.5618; 0.9054 0.3356 0.5279; 0.5438 0.7584 0.5053; 0.4562 0.2421 0.4947; 0.0946 0.6649 0.4721; 0.9882 0.1656 0.4382; 0.6240 0.7382 0.4161; 0.5399 0.2548 0.4040; 0.1734 0.8296 0.3836; 0.0743 0.3311 0.3476; 0.6934 0.7662 0.3282; 0.6305 0.2435 0.3099; 0.2350 0.6890 0.2953; 0.1637 0.1853 0.2535; 0.7157 0.7004 0.2401", "Zr": "0.5217 0.0597 0.7288; 0.0612 0.5452 0.7209; 0.5950 0.4548 0.6404; 0.1534 0.9541 0.6286; 0.6764 0.0465 0.5513; 0.2397 0.5456 0.5382; 0.7603 0.4549 0.4618; 0.3236 0.9540 0.4487; 0.8467 0.0464 0.3714; 0.4051 0.5458 0.3595; 0.9387 0.4555 0.2791; 0.4782 0.9409 0.2712"}}, "notes_on_the_results": {"doubts": ["This film has left the phase that it was cut from, so its values are those of the lowest form that was found, and its energy for each area isn't that phase's surface energy. "]}, "run_times": ["a crystal's r²SCAN+rVV10 relaxation in VASP, with steps from PET-MAD, 11 runs (12 to 24 atoms): 274 to 1,537 s each on 16 vCPUs (AMD EPYC, Intel Xeon).", "a search of the faces with the learned potential PET-MAD, 2 runs (36 atoms): 227 to 382 s each on 16 vCPUs (AMD EPYC).", "a film's r²SCAN+rVV10 relaxation in VASP, with steps from PET-MAD, 11 runs (36 atoms): 557 to 2,454 s each on 16 vCPUs (AMD EPYC, Intel Xeon).", "relaxations with the learned potential PET-MAD, 2 runs (36 atoms): 57 to 71 s each on 8 vCPUs (AMD EPYC, Intel Xeon).", "a film's single points in VASP, in r²SCAN+rVV10, r²SCAN, PBEsol and the LDA, with Bader's charges by critic2 (36 atoms): 547 s on 16 vCPUs (Intel Xeon).", "a film's one-shot HSE06 single point in VASP, after one in r²SCAN+rVV10 (36 atoms): 649 s on 16 vCPUs (Intel Xeon).", "a film's HSE06 single point in VASP, after one in r²SCAN+rVV10 (36 atoms): 2,167 s on 32 vCPUs (AMD EPYC).", "a crystal's single points in VASP, in r²SCAN+rVV10, r²SCAN, PBEsol and the LDA, with Bader's charges by critic2, 2 runs (12 atoms): 216 to 222 s each on 8 vCPUs (AMD EPYC, Intel Xeon).", "a crystal's one-shot HSE06 single point in VASP, after one in r²SCAN+rVV10, 4 runs (12 atoms): 95 to 197 s each on 8 vCPUs (AMD EPYC).", "a crystal's HSE06 single point in VASP, after one in r²SCAN+rVV10, 2 runs (12 atoms): 718 to 962 s each on 16 vCPUs (AMD EPYC).", "a crystal's single points in VASP, in r²SCAN+rVV10, r²SCAN, PBEsol and the LDA, with Bader's charges by critic2, 2 runs (12 atoms): 179 to 240 s each on 16 vCPUs (AMD EPYC).", "a crystal's HSE06 single point in VASP, after one in r²SCAN+rVV10, 2 runs (12 atoms): 1,148 to 1,197 s each on 32 vCPUs (AMD EPYC).", "a crystal's r²SCAN+rVV10 relaxation in VASP, with steps from PET-MAD, 2 runs (12 atoms): 330 to 446 s each on 8 vCPUs (Intel Xeon)."]}